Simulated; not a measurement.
{"series": "The size of P on a site of Al in metals", "what_changes": "the host", "about": "These values are gathered from the members' own records, and the series may have further members that aren't given here. A pair of members is compared in the methods that have both. The methods disagree on it if two put it in opposite orders, each by more than any stated margin, and it's otherwise too close to tell if one is within that margin. Signs are counted likewise. A percentage is null where the mean size is within the margin. Agreement between methods doesn't show that they're right.", "quantities": [{"quantity": "the relaxation volume, in Å³", "methods_and_checks": ["Plane-wave PAW DFT, from supercells' stresses, with each method on its own lattice. On about 4×4×4 k-points the main method (PBEsol, or RPBE in Fe, Co and Ni) missed 63 measured volumes of solutes and vacancies in elemental metals by just over 25% of their mean size on average, with every clear sign right, which narrowly fails a mark that was set beforehand. It was worst in iron and for both vacancies that were checked, whose contractions came out about twice the measured ones. No compound was checked. The series' departures from straight lines depend on the k-mesh, and are unsure."], "members": [{"member": "B2 NiAl", "PBEsol": -2.0, "r²SCAN": -1.9, "RPBE": -2.0}, {"member": "B2 RuAl", "PBEsol": -3.1, "r²SCAN": -3.0, "RPBE": -3.3}, {"member": "L1₂ Al3Sc", "PBEsol": -3.1, "r²SCAN": -3.0, "RPBE": -2.2}, {"member": "θ-phase CuAl2", "PBEsol": -2.4, "r²SCAN": -1.3, "RPBE": -2.3}], "agreement": {"margin": 0.7, "all methods": {"on_each_member's_sign": {"agree": 4, "disagree": 0}, "on_each_pair's_order": {"agree": 1, "disagree": 0, "too_close_to_tell": 5}}, "r²SCAN against PBEsol": {"on_each_member's_sign": {"agree": 4, "disagree": 0}, "on_each_pair's_order": {"agree": 2, "disagree": 0, "too_close_to_tell": 4}, "mean_difference": 0.35, "mean_absolute_difference_as_percent_of_the_mean_size": 13.2, "mean_absolute_difference_in_changes_between_members_as_percent_of_their_mean_size": null}, "RPBE against PBEsol": {"on_each_member's_sign": {"agree": 4, "disagree": 0}, "on_each_pair's_order": {"agree": 1, "disagree": 0, "too_close_to_tell": 5}, "mean_difference": 0.2, "mean_absolute_difference_as_percent_of_the_mean_size": 11.3, "mean_absolute_difference_in_changes_between_members_as_percent_of_their_mean_size": null}}}]}